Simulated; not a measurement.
{"formula": "PaI2Br2", "space_group": "Cmmm", "property": "magnetic ordering temperature, exchange couplings and magnons", "method": {"name": "r²SCAN+rVV10 fit to collinear orders' energies, with a classical Monte Carlo", "program": "The DFT code and UppASD 6.0.2", "known_error": "Our tests had too few crystals with such spins to give its error."}, "notes": ["These values belong to the calculated collinear order, which may well not be the real one, and another order would have others.", "The couplings are from the energies of collinear orders, with the relaxed crystal held. 14 runs were made, in cells of up to 20 atoms. The k-meshes have 30 to 64 points.", "The Curie–Weiss temperature is much rougher than an ordering temperature, and can have the wrong sign where couplings compete.", "With the same couplings, quantum spins S would have mean-field and Curie–Weiss temperatures (S + 1)/S times as large as these classical ones.", "The remaining notes are on the crystal's structure and ground state.", "Few compounds of Pa have been made, so a missing competing phase is likelier than usual.", "A partly filled 5f shell has several states in r²SCAN, and a calculation can end in one that is up to 0.1 eV per atom above the lowest, with another gap and another ranking of the magnetic orders.", "r²SCAN puts the filled 5f levels of protactinium too high and the empty ones too low, so the real gap may be much wider than r²SCAN's, as it was by 1.5 to 2 eV in our tests of three dioxides.", "The ground state's two gaps alone don't show whether spin–orbit coupling has inverted the bands.", "With spin–orbit coupling a gap in r²SCAN+rVV10 is usually too narrow, unless the bands are inverted, so it needn't be nearer the real one than the gap without.", "r²SCAN+rVV10 can choose the wrong magnetic order, or give one to a crystal that really has none."], "caution": "Some of these results are doubtful; see the notes after them.", "structure": {"cell": {"a": 9.175, "b": 9.952, "c": 4.363}, "sites": [["Pa", "2a", 0, 0, 0], ["I", "4j", 0, 0.2206, 0.5], ["Br", "4g", 0.2936, 0, 0]], "relaxed_in": "r²SCAN+rVV10", "starting_structure": "a calculated one from the Alexandria database"}, "values": {"curie_temperature_K": null}, "ground_state": {"method": "r²SCAN+rVV10", "program": "dft", "energy_above_hull_meV_per_atom": 54, "magnetic_order": "ferromagnetic", "kind_of_order_is_decided_in_this_method": false}, "notes_on_the_results": {"notes": ["The fit is too poor for any of the figures below to be given as a value. Such a misfit comes from couplings of more than two spins, from orbitals that are filled differently in different orders, or from longer couplings than could be fitted.", "They are fitted to E = −Σ J e·e over pairs of unit vectors, so a positive J favours parallel spins. There are 4 couplings, out to 8.7 Å, which take in those of longer bonds. Of the couplings, 3 are too small to tell from none, and taken as none. The fit misses the energies by 1.3 meV per spin, where those energies span 9.0 meV per spin. The spins are Pa 1.0 μB, by the orders' net moments. Spin–orbit coupling is left out, and the functional describes the f moments of Pa badly, so what follows may be far from the truth.", "The chief couplings in meV, each with the first atom's number of such neighbours: Pa–Pa +3.68 (2 at 4.36 Å).", "All of one atom's couplings add up to: Pa +7.37 meV.", "In the model this order is stable against every small turn, so no spiral, canting or other order lies lower.", "In a classical Monte Carlo (UppASD) it orders at 0.88 K, against 28 K in mean field. Its couplings of over a twentieth of the strongest join the spins only into chains. The Monte Carlo's figure then rests on what little holds the order together, and on the shape of the sample that was simulated, so it isn't given as a value. Whether and where the real crystal orders would also depend on quantum fluctuations and on the anisotropy, which is left out. The Curie–Weiss temperature is +28 K for these classical spins.", "Magnons, by UppASD's linear spin-wave theory without anisotropy: their band is 29 meV wide, and some spins twist almost freely, at least in one direction, so no stiffness is given for the long waves.", "The remaining notes are on the crystal's structure and ground state.", "The ground state's moments on protactinium are the spins alone, without the orbital moments that spin–orbit coupling brings. The real moments on protactinium, and their order, may be quite different, or they may vanish.", "The magnetic order is undecided, since the lowest states are too close to rank with confidence."]}, "run_times": {"this_property": ["r²SCAN+rVV10 single point, 6 runs (10 atoms, spin-polarised): from 33 s to 47 s (both of those: 4×4×4 k-mesh) on 4 vCPUs (Intel Xeon), summing to 4.2 min.", "r²SCAN+rVV10 single point, 8 runs (spin-polarised): from 11 s (10 atoms, 50 k-points) to 2.7 min (20 atoms, 36 k-points) on 16 vCPUs (Intel Xeon), summing to 5.6 min.", "UppASD, classical Heisenberg Monte Carlo temperature scan with the model's ground state and spin waves (1 spin and 1 coupling per cell, supercells of some thousands of spins): 26 s on 16 vCPUs (AMD EPYC).", "Together these used 1.9 vCPU-hours."]}}